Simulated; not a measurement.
{"step": "Ge–H + H on an anion → bare Ge + H₂, in a cell of charge +1", "site": "a dangling bond on Ge, backed by three Ge", "place": "0.9 Å into the Ge from interface 1, Ge(001) under GeO₂", "stack": "GeO₂ on Ge(001)", "series": ["H that takes the H off one passivated site (at H98, a dangling bond on Ge, backed by three Ge) in a stack of GeO₂ on Ge(001), by that H", "the step X–H + H on an anion → bare X + H₂, in a cell of charge +1 (X is the site's own atom), at the dangling bonds in a stack of GeO₂ on Ge(001)"], "model": "The clean cell has 193 atoms and is 11.4 × 11.4 Å in the plane. It repeats 18 Å of Ge and 11 Å of amorphous GeO₂, with no vacuum. In the plane the Ge has r²SCAN's lattice constant (a = 5.677 Å). The film is one small, fully bonded network of about 3.6 g/cm³, which stands in for the glass. The channel's atoms with one, two and three bonds to O number 4, 4 and 0 at interface 1, and 1, 4 and 3 at interface 2. The cell is one of 48 networks that were annealed by switching bonds under a model of springs, with six H atoms on chosen sorts of site. The learned potential PET-MAD relaxed the lowest, and r²SCAN chose among eight for a low energy, a clean gap, a small field in the channel and a usual density. The cell was aged until 47 anneals and pushes with PET-MAD proposed nothing that r²SCAN put 0.01 eV lower. r²SCAN then relaxed its atoms and its period. A real interface has many local structures, and this is only one.", "method": "Plane-wave PAW DFT in our DFT code, with waves that fade out about a cutoff of 510 eV and end at 561, the one k-point (¼, ¼, ¼) and 0.01 eV of Gaussian smearing. A model of springs sketched routes for this step, with its possible partners and the sides from which they meet. A learned potential followed those, and proposed 3 routes. The meta-GGA r²SCAN took a single point at each one's top, and relaxed the ends of each, with all atoms free in a fixed lattice. It ran a climbing-image nudged elastic band of five inner images on 1 of them. The screened hybrid HSE06 then relaxed that route's ends and band again. The values in the double range-separated hybrid HISS are single points on HSE06's structures. A charge's periodic images are removed by this study's own solution of Komsa and Pasquarello's model for layered dielectrics. A band edge is the bulk's in the same functional, lined up by the potential in its layer. Every functional's start, top and end were solved with a search for lower electronic states. This is one step at one site of one model, and another mechanism can be lower. The energies have no vibrations, tunnelling or temperature.", "known_errors": "Against 10 measured activation energies of H₂'s reaction with dangling bonds and of the H's loss, with zero-point terms, HSE06 was 0.35 eV off on average (16% of their size). That missed our marks, but beat predicting no change between like cases. The others' mean misses were: HISS 0.36 eV (17%), r²SCAN 0.39 eV (18%). At the Si and Ge of a channel, its barriers counted from H₂ in the gas were on average 0.33 eV too low (21%), and its energies to free an H atom 0.48 eV too high (18%). Some of the measured barriers count from H₂ dissolved in the oxide, which could move that first error by 0.1 eV (6%) either way. Those are all in Si, SiGe, SiC or SiO₂, and no other material's, passivant's or step's energy was checked. This stack's HSE06 barrier for holes from Ge into amorphous GeO₂, as a mean over its interfaces, is 0.64 eV (16%) under the median of 3 laboratories' measurements, which span 0.9 eV. In 162 cases drawn at random, a wider search from another seed found a top over 0.1 eV lower in r²SCAN for 11, by up to 1.05 eV (65% of its barrier). In 124 cases, VASP's r²SCAN barrier on the same structures differed by 0.01 eV on average (0.9%). A site alone was relaxed once from the clean stack's structure, with no search for lower forms. ", "notes": ["In HSE06 the program warned that the band's barrier is doubtful.", "In HSE06 no point of the path is higher than its end, which stands for the top.", "In r²SCAN the end lies under 0.03 eV below the top, and so is hardly a minimum.", "In r²SCAN the end is lower with more unpaired spins than the path had, and has that state's energy, without a relaxation of its own."], "conventions": "The reaction energy is the end's less the start's. Each is this route's own local minimum, with the reactants or the products side by side, and their lowest form can lie well under it. Atoms keep their numbers in the clean stack, but for added ones and the site's own H, which follow those, and z runs across the layers. Each near atom is given in one periodic image, so a bond may cross the cell's edge. An IAO charge is an atom's charge in our DFT code's intrinsic atomic orbitals. This thin cell's gap is wider than the bulk's, so it can hold a carrier on atoms that it would leave in a thick layer.", "bonds_in_HSE06": {"broken": ["Ge93–H194", "O182–H195"], "formed": ["H194–H195"]}, "barrier_eV": {"HSE06": 1.36, "HISS": 1.45, "r²SCAN": 1.24}, "reverse_barrier_eV": {"HSE06": 0.0, "HISS": 0.0, "r²SCAN": 0.06}, "reaction_energy_eV": {"HSE06": 1.36, "HISS": 1.45, "r²SCAN": 1.18}, "eV over the neutral dangling bond alone, H₂ in the gas and a hole at the valence edge of Ge": {"start": {"HSE06": -0.91, "HISS": -1.14, "r²SCAN": -0.63}, "top": {"HSE06": 0.45, "HISS": 0.31, "r²SCAN": 0.61}, "end": {"HSE06": 0.45, "HISS": 0.31, "r²SCAN": 0.55}}, "agreement_of_the_functionals": {"spread_of_the_barrier": "0.21 eV, or 15% of HSE06's barrier", "all_give_the_reaction_energy_one_sign": true}, "paths": {"HSE06": {"distance_along_it_angstrom": [0.0, 0.81, 1.71, 2.58, 3.45, 4.36, 5.19], "uncorrected_energy_eV": [0.0, 0.17, 0.32, 0.75, 1.34, 1.4, 1.42], "lengths_angstrom": {"Ge93–H194": [1.53, 1.53, 1.54, 1.62, 1.97, 2.4, 2.65], "O182–H195": [1.01, 0.98, 0.97, 1.08, 1.86, 2.25, 2.8], "H194–H195": [2.7, 2.2, 1.55, 1.2, 0.79, 0.76, 0.75]}}, "r²SCAN": {"distance_along_it_angstrom": [0.0, 0.63, 1.58, 2.79, 3.83, 4.56, 5.36], "uncorrected_energy_eV": [0.0, 0.09, 0.32, 1.25, 1.29, 1.29, 1.27], "lengths_angstrom": {"Ge93–H194": [1.53, 1.52, 1.54, 1.85, 2.42, 2.82, 2.81], "O182–H195": [1.02, 0.99, 0.97, 1.62, 2.11, 2.37, 2.96], "H194–H195": [2.7, 2.4, 1.6, 0.83, 0.76, 0.75, 0.75]}}}, "hydrogen's_vibrations_in_r²SCAN": {"moving_atoms_with_all_others_held": ["H194", "H195"], "harmonic_modes_per_cm": {"start": [543, 547, 846, 1338, 2116, 2567], "top": ["72i", 174, 333, 500, 518, 4133], "end": [209, 234, 299, 347, 395, 4336]}, "zero_point_energy_to_add_eV": {"barrier": {"H": -0.143, "D": -0.101}, "reverse_barrier": {"H": -0.01, "D": -0.007}, "reaction_energy": {"H": -0.132, "D": -0.094}}}, "rates": {"about": "Estimates as (kT/h) exp(−barrier/kT), with any zero-point term above, and with no entropy or tunnelling. They are for atoms that already lie as at that end, so the supply of a reactant isn't in them. A barrier under 0.15 eV has none, nor has a path with no top between its ends, or an end that is held or that lies over a dip. The isotope ratio is from the harmonic partition functions of the modes above. An error of 0.1 eV is a factor of 18 at 125 °C, and of 6 at 400 °C.", "forward at 125 °C": {"log10_per_second": {"r²SCAN": -1.0}, "rate_over_that_with_D_for_every_moving_H": 2.3}, "forward at 400 °C": {"log10_per_second": {"r²SCAN": 4.9}, "rate_over_that_with_D_for_every_moving_H": 1.5}}, "electrons_in_HSE06": {"gap of Ge, eV": 0.67, "start": {"iao_charges": {"H194": -0.03, "H195": 0.39, "Ge93": 0.03, "O182": -0.71}}, "top": {"iao_charges": {"H194": 0.0, "H195": 0.03, "Ge93": 0.23, "O182": -0.82}, "localised orbitals over the valence edge of Ge": [{"eV": 0.04, "spin": "both", "filling": 0.0, "largest_shares": {"Ge93": 0.39}}]}, "end": {"iao_charges": {"H194": 0.0, "H195": 0.03, "Ge93": 0.23, "O182": -0.82}, "localised orbitals over the valence edge of Ge": [{"eV": 0.04, "spin": "both", "filling": 0.0, "largest_shares": {"Ge93": 0.39}}]}}, "ends_in_HSE06": {"start": [{"atom": "H194", "bonds_angstrom": {"Ge93": 1.529}}, {"atom": "H195", "bonds_angstrom": {"O182": 1.012}}, {"atom": "Ge93", "bonds_angstrom": {"H194": 1.529, "Ge87": 2.403, "Ge97": 2.436, "Ge82": 2.456}, "bond_angles_degrees": [104.9, 108.4, 108.4, 109.9, 112.5, 112.7]}, {"atom": "O182", "bonds_angstrom": {"H195": 1.012, "Ge127": 1.832, "Ge94": 1.947}, "bond_angles_degrees": [107.3, 114.4, 123.6]}], "end": [{"atom": "H194", "bonds_angstrom": {"H195": 0.75}}, {"atom": "H195", "bonds_angstrom": {"H194": 0.75}}, {"atom": "Ge93", "bonds_angstrom": {"Ge87": 2.392, "Ge82": 2.455, "Ge97": 2.469}, "bond_angles_degrees": [114.2, 114.4, 120.6]}, {"atom": "O182", "bonds_angstrom": {"Ge127": 1.744, "Ge94": 1.77}, "bond_angles_degrees": [124.7]}]}, "near_atoms_in_HSE06_angstrom": {"start": {"H195": [2.47, 1.34, -0.89], "H194": [-0.05, 0.62, -1.53], "O139": [-1.27, 0.7, 1.94], "O182": [1.77, 2.06, -0.97], "O133": [1.21, 1.81, 1.82], "Ge93": [-0.92, -0.23, -2.46], "O134": [-2.94, -0.32, -0.08], "Ge97": [-2.21, -1.66, -0.97], "O183": [-1.41, -2.68, 0.24], "O150": [1.48, -2.5, -1.14], "Ge127": [1.45, 2.98, 0.58], "Ge118": [-2.9, 0.17, 1.58], "Ge112": [-0.28, 1.85, 2.78], "O146": [2.75, -1.53, 1.22], "Ge122": [2.26, -2.97, 0.34], "O164": [-0.03, 3.81, 0.17], "O192": [3.62, 0.2, -0.93], "Ge131": [4.07, -0.55, 0.61], "Ge94": [2.04, 2.92, -2.7], "Ge87": [0.38, -1.49, -4.04], "Ge82": [-2.42, 1.26, -3.7], "Ge89": [3.91, -0.57, -2.59], "O187": [2.86, 3.92, 0.82], "O188": [4.55, 0.73, 1.64], "Ge86": [3.15, 1.23, -4.03], "O165": [3.15, 4.1, -2.07]}, "top, those over 0.1 Å from the start": {"H195": [0.0, 0.0, 0.0], "H194": [0.47, -0.35, -0.47], "O182": [1.46, 2.15, -1.06], "O133": [1.12, 1.9, 1.8], "Ge93": [-1.05, -0.42, -2.63], "Ge127": [1.32, 2.99, 0.46], "O164": [-0.16, 3.91, 0.23], "O192": [3.89, 0.14, -0.97], "Ge131": [4.18, -0.6, 0.58], "Ge94": [2.01, 2.87, -2.57], "Ge87": [0.52, -1.5, -4.07], "O187": [2.74, 3.93, 0.8], "O188": [4.63, 0.65, 1.65]}, "end, those over 0.1 Å from the start": {"H195": [0.0, 0.0, 0.0], "H194": [0.47, -0.35, -0.47], "O182": [1.46, 2.15, -1.06], "O133": [1.12, 1.9, 1.8], "Ge93": [-1.05, -0.42, -2.63], "Ge127": [1.32, 2.99, 0.46], "O164": [-0.16, 3.91, 0.23], "O192": [3.89, 0.14, -0.97], "Ge131": [4.18, -0.6, 0.58], "Ge94": [2.01, 2.87, -2.57], "Ge87": [0.52, -1.5, -4.07], "O187": [2.74, 3.93, 0.8], "O188": [4.63, 0.65, 1.65]}}, "run_times": ["r²SCAN relaxation in our DFT code (193 atoms): 119 s on 16 vCPUs (AMD EPYC).", "r²SCAN single point with a search for lower states in our DFT code, 5 runs (192 to 194 atoms): 159 to 2,599 s each on 16 vCPUs (AMD EPYC, Intel Xeon).", "sketches of the reaction's routes from a model of springs: 2 s on 2 vCPUs (AMD EPYC).", "searches for saddles and their ends with a learned potential, and not DFT (194 atoms): 28 s on one shared H100.", "r²SCAN single point in our DFT code, 3 runs (194 atoms): 65 to 94 s each on 16 vCPUs (AMD EPYC, Intel Xeon).", "r²SCAN relaxation of a reaction's end in our DFT code, 7 runs (192 to 194 atoms): 129 to 340 s each on 16 vCPUs (AMD EPYC, Intel Xeon).", "r²SCAN elastic band in our DFT code (194 atoms): 816 s on 32 vCPUs (AMD EPYC).", "HSE06 relaxation in our DFT code (193 atoms): 317 s on 32 vCPUs (AMD EPYC).", "HSE06 single point with a search for lower states in our DFT code, 2 runs (192 to 193 atoms): 40 to 48 s each on one H200.", "HSE06 relaxation of a reaction's end in our DFT code (194 atoms): 508 s on 32 vCPUs (Intel Xeon).", "HSE06 relaxation of a reaction's end in our DFT code (194 atoms): 33 s on one H100.", "HSE06 elastic band in our DFT code (194 atoms): 85 s on one H100.", "HSE06 single point with a search for lower states in our DFT code (194 atoms): 1,007 s on 32 vCPUs (AMD EPYC).", "HSE06 single point with a search for lower states in our DFT code (194 atoms): 43 s on one H100.", "HSE06 relaxation of a reaction's end in our DFT code (192 atoms): 31 s on one H200.", "HISS single point with a search for lower states in our DFT code (194 atoms): 1,022 s on 32 vCPUs (AMD EPYC).", "HISS single point with a search for lower states in our DFT code, 2 runs (192 to 193 atoms): 60 s each on one H200.", "HISS single point with a search for lower states in our DFT code (194 atoms): 61 s on one H100.", "r²SCAN displacements of hydrogen in our DFT code, 3 runs (194 atoms): 392 to 900 s each on 16 vCPUs (AMD EPYC, Intel Xeon)."]}